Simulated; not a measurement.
{"formula": "TiGe2", "space_group": "P6_222", "property": "surface energy and work function", "of": {"face": "(1 1 -2 1)", "termination": "TiGe2, with TiGe2 at 0.39 Å and TiGe2 at 0.77 Å beneath it as cut"}, "method": {"name": "r²SCAN on a slab", "program": "dft", "known_error": "In our r²SCAN tests, work functions were 0.2 eV too low on average and up to 0.7 (37 faces of 16 crystals), and five elements' mean surface energies within 21% of measurement; compounds' are untested."}, "notes": ["The surface stress is rough: in our test on one face of a metal, it went from 0.8 to 1.9 N/m with the mesh and the thickness.", "The cut breaks 26.0 Ti–Ge (2.67 to 2.84 Å), 13.0 Ge–Ge (2.67 to 2.84 Å) and 6.5 Ti–Ti (3.34 Å) bonds per nm², for the two new faces together.", "The slab is bare and stoichiometric. A learned potential (PET-OMat) chose its cut and starting positions, from which r²SCAN relaxed it. A reconstruction may have been missed, and no other thickness was tried."], "caution": "The crystal's structure or ground state is in some doubt; see the notes after the results.", "structure": {"cell": {"a": 4.918, "c": 6.782}, "sites": [["Ti", "3c", 0.5, 0, 0], ["Ge", "6i", 0.1661, 0.3322, 0]], "relaxed_in": "r²SCAN", "starting_structure": "a calculated one from the Alexandria database", "slab": {"atoms": 45, "thickness_A": 11.6, "surface_cell": {"a": 8.38, "b": 8.38, "gamma": 61.1}}}, "values": {"surface_energy_J_per_m2": 1.35, "work_function_eV": 4.2, "tensile_surface_stress_averaged_over_directions_N_per_m": 0.8, "outer_atoms_move_out_from_slab_middle_A": {"Ge": {"least": -0.13, "greatest": 0.05}, "Ti": -0.21}}, "ground_state": {"method": "r²SCAN", "program": "dft", "energy_above_hull_meV_per_atom": 62, "magnetic_order": "none"}, "notes_on_the_results": {"notes": ["The remaining notes are on the crystal's structure and ground state.", "Another structure of this formula, one built by analogy with a form of HfGe₂, in space group Cmcm, lies 24 meV per atom below the crystal.", "Another structure of this formula, one from the Materials Project in space group Fddd, lies 14 meV per atom below the crystal."]}, "run_times": {"this_property": ["The learned potential PET-OMat, first guess at the structure, which DFT may not use (9 atoms): 10 s on 4 vCPUs (AMD EPYC).", "The learned potential PET-OMat, screening and relaxations of candidate slabs, 3 runs (at most 112 atoms): from 32 s (1 face) to 2.2 min (14 faces) on 16 vCPUs, summing to 3.7 min.", "r²SCAN relaxation in a fixed cell, 5 runs (cell with vacuum): from 26 s (18 atoms, 64 k-points, 7 steps) to 2.1 min (27 atoms, 48 k-points, 7 steps) on 16 vCPUs (AMD EPYC), summing to 6.5 min.", "r²SCAN single point, 7 runs: from 21 s (18 atoms, 121 k-points, cell with vacuum) to 74 s (45 atoms, 49 k-points, cell with vacuum) on 16 vCPUs (AMD EPYC), summing to 6.8 min.", "r²SCAN single point, 2 runs (9 atoms): 21 s (1,210 k-points) and 84 s (1,408 k-points) on 4 vCPUs (AMD EPYC).", "Together these used 4.7 vCPU-hours.", "These runs were for 5 cuts of its faces together."]}}